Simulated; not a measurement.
{"series": "Responses to fields and strains: Fluorite oxides with 2 Gd on cation sites and 1 anion vacancy, in a cell of 32 formula units, as a (111) film at +2% strain", "what_changes": "the host", "about": "These values are gathered from the members' own records, and the series may have further members that aren't given here. A pair of members is compared in the methods that have both. The methods disagree on it if two put it in opposite orders, each by more than any stated margin, and it's otherwise too close to tell if one is within that margin. Signs are counted likewise. A percentage is null where the mean size is within the margin. Agreement between methods doesn't show that they're right.", "quantities": [{"quantity": "the polar phase's static permittivity normal to the film", "methods_and_checks": ["DFT, for one domain at 0 K, from structures that the learned potential PET-MAD proposed. Each functional has its own relaxations. Against measurements, the static permittivity of stress-free cells in r²SCAN+rVV10 had errors of −31 to +145% (8 values) in HfO2 and its alloys and −11 to +27% (6 values) in ZrO2 and its alloys."], "members": [{"member": "Hf0.5Zr0.5O2", "r²SCAN+rVV10": 25.0, "r²SCAN": 26.0, "PBEsol": 26.6, "LDA": 25.3}, {"member": "HfO2", "r²SCAN+rVV10": 22.6, "r²SCAN": 23.6, "PBEsol": 24.2, "LDA": 23.0}, {"member": "ZrO2", "r²SCAN+rVV10": 30.6, "r²SCAN": 31.2, "PBEsol": 31.5, "LDA": 32.4}], "agreement": {"margin": 0.3, "all methods": {"on_each_member's_sign": {"agree": 3, "disagree": 0}, "on_each_pair's_order": {"agree": 3, "disagree": 0}}, "r²SCAN against r²SCAN+rVV10": {"on_each_member's_sign": {"agree": 3, "disagree": 0}, "on_each_pair's_order": {"agree": 3, "disagree": 0}, "mean_difference": 0.867, "mean_absolute_difference_as_percent_of_the_mean_size": 3.3, "mean_absolute_difference_in_changes_between_members_as_percent_of_their_mean_size": 5.0}, "PBEsol against r²SCAN+rVV10": {"on_each_member's_sign": {"agree": 3, "disagree": 0}, "on_each_pair's_order": {"agree": 3, "disagree": 0}, "mean_difference": 1.37, "mean_absolute_difference_as_percent_of_the_mean_size": 5.2, "mean_absolute_difference_in_changes_between_members_as_percent_of_their_mean_size": 8.8}, "LDA against r²SCAN+rVV10": {"on_each_member's_sign": {"agree": 3, "disagree": 0}, "on_each_pair's_order": {"agree": 3, "disagree": 0}, "mean_difference": 0.833, "mean_absolute_difference_as_percent_of_the_mean_size": 3.2, "mean_absolute_difference_in_changes_between_members_as_percent_of_their_mean_size": 18.7}}}, {"quantity": "the polar phase's e33, in C/m²", "methods_and_checks": ["DFT, for one domain at 0 K, from structures that the learned potential PET-MAD proposed. Each functional has its own relaxations. Signs are for an axis along the polarisation, as counted from the fluorite structure. This quantity wasn't checked against measurements in HfO2 or ZrO2."], "members": [{"member": "Hf0.5Zr0.5O2", "r²SCAN+rVV10": -1.48, "r²SCAN": -1.47, "PBEsol": -1.36, "LDA": -1.38}, {"member": "HfO2", "r²SCAN+rVV10": -1.51, "r²SCAN": -1.64, "PBEsol": -1.43, "LDA": -1.35}, {"member": "ZrO2", "r²SCAN+rVV10": -0.73, "r²SCAN": -0.78, "PBEsol": -0.67, "LDA": -0.23}], "agreement": {"margin": 0.015, "all methods": {"on_each_member's_sign": {"agree": 3, "disagree": 0}, "on_each_pair's_order": {"agree": 2, "disagree": 1}}, "r²SCAN against r²SCAN+rVV10": {"on_each_member's_sign": {"agree": 3, "disagree": 0}, "on_each_pair's_order": {"agree": 3, "disagree": 0}, "mean_difference": -0.0567, "mean_absolute_difference_as_percent_of_the_mean_size": 5.1, "mean_absolute_difference_in_changes_between_members_as_percent_of_their_mean_size": 17.9}, "PBEsol against r²SCAN+rVV10": {"on_each_member's_sign": {"agree": 3, "disagree": 0}, "on_each_pair's_order": {"agree": 3, "disagree": 0}, "mean_difference": 0.0867, "mean_absolute_difference_as_percent_of_the_mean_size": 7.0, "mean_absolute_difference_in_changes_between_members_as_percent_of_their_mean_size": 7.7}, "LDA against r²SCAN+rVV10": {"on_each_member's_sign": {"agree": 3, "disagree": 0}, "on_each_pair's_order": {"agree": 2, "disagree": 1}, "mean_difference": 0.253, "mean_absolute_difference_as_percent_of_the_mean_size": 20.4, "mean_absolute_difference_in_changes_between_members_as_percent_of_their_mean_size": 51.3}}}, {"quantity": "the polar phase's d33 with its plane clamped, in pm/V", "methods_and_checks": ["DFT, for one domain at 0 K, from structures that the learned potential PET-MAD proposed. Each functional has its own relaxations. Signs are for an axis along the polarisation, as counted from the fluorite structure. This quantity wasn't checked against measurements in HfO2 or ZrO2."], "members": [{"member": "Hf0.5Zr0.5O2", "r²SCAN+rVV10": -0.42, "r²SCAN": -0.38, "PBEsol": 0.25, "LDA": 0.66}, {"member": "HfO2", "r²SCAN+rVV10": -0.53, "r²SCAN": -0.74, "PBEsol": -0.05, "LDA": 0.4}, {"member": "ZrO2", "r²SCAN+rVV10": 2.95, "r²SCAN": 2.6, "PBEsol": 3.19, "LDA": 7.03}], "agreement": {"margin": 0.05, "all methods": {"on_each_member's_sign": {"agree": 1, "disagree": 2}, "on_each_pair's_order": {"agree": 3, "disagree": 0}}, "r²SCAN against r²SCAN+rVV10": {"on_each_member's_sign": {"agree": 3, "disagree": 0}, "on_each_pair's_order": {"agree": 3, "disagree": 0}, "mean_difference": -0.173, "mean_absolute_difference_as_percent_of_the_mean_size": 15.4, "mean_absolute_difference_in_changes_between_members_as_percent_of_their_mean_size": 11.2}, "PBEsol against r²SCAN+rVV10": {"on_each_member's_sign": {"agree": 1, "disagree": 1, "too_close_to_tell": 1}, "on_each_pair's_order": {"agree": 3, "disagree": 0}, "mean_difference": 0.463, "mean_absolute_difference_as_percent_of_the_mean_size": 35.6, "mean_absolute_difference_in_changes_between_members_as_percent_of_their_mean_size": 12.4}, "LDA against r²SCAN+rVV10": {"on_each_member's_sign": {"agree": 1, "disagree": 2}, "on_each_pair's_order": {"agree": 3, "disagree": 0}, "mean_difference": 2.03, "mean_absolute_difference_as_percent_of_the_mean_size": 156.2, "mean_absolute_difference_in_changes_between_members_as_percent_of_their_mean_size": 90.5}}}, {"quantity": "the tetragonal phase's static permittivity normal to the film, with its fourfold axis at about 55° to the film's normal", "methods_and_checks": ["DFT, for one domain at 0 K, from structures that the learned potential PET-MAD proposed. Each functional has its own relaxations. Against measurements, the static permittivity of stress-free cells in r²SCAN+rVV10 had errors of −31 to +145% (8 values) in HfO2 and its alloys and −11 to +27% (6 values) in ZrO2 and its alloys."], "members": [{"member": "Hf0.5Zr0.5O2", "note": "In every method the tetragonal cell has distorted with the cell's own period, and only 30 to 50% of the Hf and Zr that could have eight bonds keep them. That can halve its permittivity.", "r²SCAN+rVV10": 31.9, "r²SCAN": 33.7, "PBEsol": 35.8, "LDA": 29.2}, {"member": "HfO2", "note": "In every method the tetragonal cell has distorted with the cell's own period, and only 23 to 27% of the Hf and Zr that could have eight bonds keep them. That can halve its permittivity.", "r²SCAN+rVV10": 24.0, "r²SCAN": 25.5, "PBEsol": 25.2, "LDA": 23.3}, {"member": "ZrO2", "note": "In every method the tetragonal cell has distorted with the cell's own period, and only 50 to 65% of the Hf and Zr that could have eight bonds keep them. That can halve its permittivity.", "r²SCAN+rVV10": 28.1, "r²SCAN": 29.1, "PBEsol": 29.8, "LDA": 27.2}], "agreement": {"margin": 0.3, "all methods": {"on_each_member's_sign": {"agree": 3, "disagree": 0}, "on_each_pair's_order": {"agree": 3, "disagree": 0}}, "r²SCAN against r²SCAN+rVV10": {"on_each_member's_sign": {"agree": 3, "disagree": 0}, "on_each_pair's_order": {"agree": 3, "disagree": 0}, "mean_difference": 1.43, "mean_absolute_difference_as_percent_of_the_mean_size": 5.1, "mean_absolute_difference_in_changes_between_members_as_percent_of_their_mean_size": 10.1}, "PBEsol against r²SCAN+rVV10": {"on_each_member's_sign": {"agree": 3, "disagree": 0}, "on_each_pair's_order": {"agree": 3, "disagree": 0}, "mean_difference": 2.27, "mean_absolute_difference_as_percent_of_the_mean_size": 8.1, "mean_absolute_difference_in_changes_between_members_as_percent_of_their_mean_size": 34.2}, "LDA against r²SCAN+rVV10": {"on_each_member's_sign": {"agree": 3, "disagree": 0}, "on_each_pair's_order": {"agree": 3, "disagree": 0}, "mean_difference": -1.43, "mean_absolute_difference_as_percent_of_the_mean_size": 5.1, "mean_absolute_difference_in_changes_between_members_as_percent_of_their_mean_size": 25.3}}}, {"quantity": "the monoclinic phase's static permittivity normal to the film, with its long axis (when stress-free) at about 55° to the film's normal, its twofold axis at about 55° to the film's normal and the normal within its obtuse angle", "methods_and_checks": ["DFT, for one domain at 0 K, from structures that the learned potential PET-MAD proposed. Each functional has its own relaxations. Against measurements, the static permittivity of stress-free cells in r²SCAN+rVV10 had errors of −31 to +145% (8 values) in HfO2 and its alloys and −11 to +27% (6 values) in ZrO2 and its alloys."], "members": [{"member": "Hf0.5Zr0.5O2", "r²SCAN+rVV10": 19.9, "r²SCAN": 20.3, "PBEsol": 20.8, "LDA": 19.7}, {"member": "HfO2", "r²SCAN+rVV10": 18.8, "r²SCAN": 19.1, "PBEsol": 19.6, "LDA": 18.8}, {"member": "ZrO2", "r²SCAN+rVV10": 21.5, "r²SCAN": 21.9, "PBEsol": 22.3, "LDA": 20.9}], "agreement": {"margin": 0.2, "all methods": {"on_each_member's_sign": {"agree": 3, "disagree": 0}, "on_each_pair's_order": {"agree": 3, "disagree": 0}}, "r²SCAN against r²SCAN+rVV10": {"on_each_member's_sign": {"agree": 3, "disagree": 0}, "on_each_pair's_order": {"agree": 3, "disagree": 0}, "mean_difference": 0.367, "mean_absolute_difference_as_percent_of_the_mean_size": 1.8, "mean_absolute_difference_in_changes_between_members_as_percent_of_their_mean_size": 3.7}, "PBEsol against r²SCAN+rVV10": {"on_each_member's_sign": {"agree": 3, "disagree": 0}, "on_each_pair's_order": {"agree": 3, "disagree": 0}, "mean_difference": 0.833, "mean_absolute_difference_as_percent_of_the_mean_size": 4.2, "mean_absolute_difference_in_changes_between_members_as_percent_of_their_mean_size": 3.7}, "LDA against r²SCAN+rVV10": {"on_each_member's_sign": {"agree": 3, "disagree": 0}, "on_each_pair's_order": {"agree": 3, "disagree": 0}, "mean_difference": -0.267, "mean_absolute_difference_as_percent_of_the_mean_size": 1.3, "mean_absolute_difference_in_changes_between_members_as_percent_of_their_mean_size": 22.2}}}]}